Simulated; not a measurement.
{"series": "Wet etching by peracetic acid, as an oxidant, with 3 further water molecules: Ge–H, with SiH₃ or GeH₃ on the centre", "what_changes": "the number of GeH₃ groups on the centre", "about": "These values are gathered from the members' own records, and the series may have further members that aren't given here. A pair of members is compared in the methods that have both. The methods disagree on it if two put it in opposite orders, each by more than any stated margin, and it's otherwise too close to tell if one is within that margin. Signs are counted likewise. A percentage is null where the mean size is within the margin. Agreement between methods doesn't show that they're right.", "quantities": [{"quantity": "the free-energy barrier at 25 °C, in kJ/mol, as the largest rise from the separate reactants, their complex or an intermediate", "methods_and_checks": ["Each cluster is a free molecule, whose name gives the bond that breaks after a dash, or as atoms 1 and 2 of its SMILES, and one step's rate isn't a film's etch rate. The functionals' values are def2-TZVPD single points by PySCF 2.15.1, in SMD water unless another continuum is named, on B3LYP-D4's structures, which a learned potential proposed, and with B3LYP-D4's vibrations. Any CCSD(T) is Psi4 1.11's DLPNO, with MP2's correction to the basis limit and ωB97M-V's solvation. The separate reactants are the cluster alone, and the etchant with its waters, each at 1 mol/L but for water, which is pure. Every method's barrier is along the path whose top is the lowest found by ωB97M-V, though it may start from a minimum beside that path, and every method's highest free energy is on that same path, which needn't be the lowest by the other methods. These calculations missed their check against measurements. ωB97M-V's barriers are 13 kJ/mol (17%) off on average for molecules in water, and order 49 of 53 clearly different pairs rightly, but its differences are about as far off as the measured ones are large. Against films' etch rates it's 27 kJ/mol (30%) off for Si, Ge and their compounds, and 44 (54%) too low for metals' oxides. It orders only 24 of 35 clear pairs of films rightly, and wrongly makes nitride faster than silica in dilute HF, and Ge slower than Si in H₂O₂.", "In our oxidations by peroxides, ωB97M-V is on average 14 kJ/mol (about 12% of the barrier) above CCSD(T) at 100 highest saddles whose O–O is over 1.7 Å, by up to 49, but on average level with it at 292 shorter ones. So a barrier with a long O–O is probably too high, and its choice between two mechanisms with unlike O–O lengths is unreliable.", "The products' complex is the lowest oxidised form that was found, which may lie further steps beyond the last saddle."], "members": [{"member": "Ge(SiH₃)₃–H", "note": "Oxidation in one step. Its record lists a doubt.", "ωB97M-V": 127.0, "PBE0-D3(BJ)": 97.9, "r²SCAN-D4": 65.3, "LC-ωPBE-D3(BJ)": 145.0, "ωB97M-V in C-PCM": 138.6}, {"member": "Ge(GeH₃)(SiH₃)₂–H", "note": "Oxidation in one step. Its record lists a doubt.", "ωB97M-V": 119.6, "PBE0-D3(BJ)": 90.7, "r²SCAN-D4": 58.6, "LC-ωPBE-D3(BJ)": 137.3, "ωB97M-V in C-PCM": 136.4}, {"member": "Ge(GeH₃)₂(SiH₃)–H", "note": "Oxidation in one step. Its record lists a doubt.", "ωB97M-V": 121.0, "PBE0-D3(BJ)": 92.2, "r²SCAN-D4": 60.9, "LC-ωPBE-D3(BJ)": 138.8, "ωB97M-V in C-PCM": 140.3}, {"member": "Ge(GeH₃)₃–H", "note": "Oxidation in one step. Its record lists a doubt.", "ωB97M-V": 117.7, "PBE0-D3(BJ)": 89.2, "r²SCAN-D4": 58.3, "LC-ωPBE-D3(BJ)": 135.0, "ωB97M-V in C-PCM": 137.2}], "agreement": {"margin": 4.0, "all methods": {"on_each_member's_sign": {"agree": 4, "disagree": 0}, "on_each_pair's_order": {"agree": 0, "disagree": 0, "too_close_to_tell": 6}}, "PBE0-D3(BJ) against ωB97M-V": {"on_each_member's_sign": {"agree": 4, "disagree": 0}, "on_each_pair's_order": {"agree": 3, "disagree": 0, "too_close_to_tell": 3}, "mean_difference": -28.8, "mean_absolute_difference_as_percent_of_the_mean_size": 23.8, "mean_absolute_difference_in_changes_between_members_as_percent_of_their_mean_size": 6.5}, "r²SCAN-D4 against ωB97M-V": {"on_each_member's_sign": {"agree": 4, "disagree": 0}, "on_each_pair's_order": {"agree": 3, "disagree": 0, "too_close_to_tell": 3}, "mean_difference": -60.5, "mean_absolute_difference_as_percent_of_the_mean_size": 49.9, "mean_absolute_difference_in_changes_between_members_as_percent_of_their_mean_size": 26.6}, "LC-ωPBE-D3(BJ) against ωB97M-V": {"on_each_member's_sign": {"agree": 4, "disagree": 0}, "on_each_pair's_order": {"agree": 3, "disagree": 0, "too_close_to_tell": 3}, "mean_difference": 17.7, "mean_absolute_difference_as_percent_of_the_mean_size": 14.6, "mean_absolute_difference_in_changes_between_members_as_percent_of_their_mean_size": 7.5}, "ωB97M-V in C-PCM against ωB97M-V": {"on_each_member's_sign": {"agree": 4, "disagree": 0}, "on_each_pair's_order": {"agree": 0, "disagree": 0, "too_close_to_tell": 6}, "mean_difference": 16.8, "mean_absolute_difference_as_percent_of_the_mean_size": 13.8, "mean_absolute_difference_in_changes_between_members_as_percent_of_their_mean_size": 89.4}}}, {"quantity": "the path's highest free energy above the separate reactants at 25 °C, in kJ/mol", "methods_and_checks": ["Each cluster is a free molecule, whose name gives the bond that breaks after a dash, or as atoms 1 and 2 of its SMILES, and one step's rate isn't a film's etch rate. The functionals' values are def2-TZVPD single points by PySCF 2.15.1, in SMD water unless another continuum is named, on B3LYP-D4's structures, which a learned potential proposed, and with B3LYP-D4's vibrations. Any CCSD(T) is Psi4 1.11's DLPNO, with MP2's correction to the basis limit and ωB97M-V's solvation. The separate reactants are the cluster alone, and the etchant with its waters, each at 1 mol/L but for water, which is pure. Every method's barrier is along the path whose top is the lowest found by ωB97M-V, though it may start from a minimum beside that path, and every method's highest free energy is on that same path, which needn't be the lowest by the other methods. These calculations missed their check against measurements. ωB97M-V's barriers are 13 kJ/mol (17%) off on average for molecules in water, and order 49 of 53 clearly different pairs rightly, but its differences are about as far off as the measured ones are large. Against films' etch rates it's 27 kJ/mol (30%) off for Si, Ge and their compounds, and 44 (54%) too low for metals' oxides. It orders only 24 of 35 clear pairs of films rightly, and wrongly makes nitride faster than silica in dilute HF, and Ge slower than Si in H₂O₂.", "In our oxidations by peroxides, ωB97M-V is on average 14 kJ/mol (about 12% of the barrier) above CCSD(T) at 100 highest saddles whose O–O is over 1.7 Å, by up to 49, but on average level with it at 292 shorter ones. So a barrier with a long O–O is probably too high, and its choice between two mechanisms with unlike O–O lengths is unreliable.", "The products' complex is the lowest oxidised form that was found, which may lie further steps beyond the last saddle."], "members": [{"member": "Ge(SiH₃)₃–H", "ωB97M-V": 127.0, "PBE0-D3(BJ)": 97.9, "r²SCAN-D4": 65.3, "LC-ωPBE-D3(BJ)": 145.0, "ωB97M-V in C-PCM": 138.6}, {"member": "Ge(GeH₃)(SiH₃)₂–H", "ωB97M-V": 119.6, "PBE0-D3(BJ)": 90.7, "r²SCAN-D4": 58.6, "LC-ωPBE-D3(BJ)": 137.3, "ωB97M-V in C-PCM": 136.4}, {"member": "Ge(GeH₃)₂(SiH₃)–H", "ωB97M-V": 121.0, "PBE0-D3(BJ)": 92.2, "r²SCAN-D4": 60.9, "LC-ωPBE-D3(BJ)": 138.8, "ωB97M-V in C-PCM": 140.3}, {"member": "Ge(GeH₃)₃–H", "ωB97M-V": 117.7, "PBE0-D3(BJ)": 89.2, "r²SCAN-D4": 58.3, "LC-ωPBE-D3(BJ)": 135.0, "ωB97M-V in C-PCM": 137.2}], "agreement": {"margin": 4.0, "all methods": {"on_each_member's_sign": {"agree": 4, "disagree": 0}, "on_each_pair's_order": {"agree": 0, "disagree": 0, "too_close_to_tell": 6}}, "PBE0-D3(BJ) against ωB97M-V": {"on_each_member's_sign": {"agree": 4, "disagree": 0}, "on_each_pair's_order": {"agree": 3, "disagree": 0, "too_close_to_tell": 3}, "mean_difference": -28.8, "mean_absolute_difference_as_percent_of_the_mean_size": 23.8, "mean_absolute_difference_in_changes_between_members_as_percent_of_their_mean_size": 6.5}, "r²SCAN-D4 against ωB97M-V": {"on_each_member's_sign": {"agree": 4, "disagree": 0}, "on_each_pair's_order": {"agree": 3, "disagree": 0, "too_close_to_tell": 3}, "mean_difference": -60.5, "mean_absolute_difference_as_percent_of_the_mean_size": 49.9, "mean_absolute_difference_in_changes_between_members_as_percent_of_their_mean_size": 26.6}, "LC-ωPBE-D3(BJ) against ωB97M-V": {"on_each_member's_sign": {"agree": 4, "disagree": 0}, "on_each_pair's_order": {"agree": 3, "disagree": 0, "too_close_to_tell": 3}, "mean_difference": 17.7, "mean_absolute_difference_as_percent_of_the_mean_size": 14.6, "mean_absolute_difference_in_changes_between_members_as_percent_of_their_mean_size": 7.5}, "ωB97M-V in C-PCM against ωB97M-V": {"on_each_member's_sign": {"agree": 4, "disagree": 0}, "on_each_pair's_order": {"agree": 0, "disagree": 0, "too_close_to_tell": 6}, "mean_difference": 16.8, "mean_absolute_difference_as_percent_of_the_mean_size": 13.8, "mean_absolute_difference_in_changes_between_members_as_percent_of_their_mean_size": 89.4}}}, {"quantity": "the free energy of the whole reaction with the neutral reagent, between separate molecules with no explicit water at 25 °C, in kJ/mol", "methods_and_checks": ["Each cluster is a free molecule, whose name gives the bond that breaks after a dash, or as atoms 1 and 2 of its SMILES, and one step's rate isn't a film's etch rate. The functionals' values are def2-TZVPD single points by PySCF 2.15.1, in SMD water unless another continuum is named, on B3LYP-D4's structures, which a learned potential proposed, and with B3LYP-D4's vibrations. Any CCSD(T) is Psi4 1.11's DLPNO, with MP2's correction to the basis limit and ωB97M-V's solvation. The separate reactants are the cluster alone, and the etchant with its waters, each at 1 mol/L but for water, which is pure.", "Against eight measured equilibria, ωB97M-V's net reactions are 28 kJ/mol (109%) too favourable for the four in which HF replaces a borate's OH, and 6 (47%) off on average for the rest."], "members": [{"member": "Ge(SiH₃)₃–H", "ωB97M-V": -343.7, "PBE0-D3(BJ)": -336.9, "r²SCAN-D4": -330.9, "LC-ωPBE-D3(BJ)": -344.6, "CCSD(T)": -349.4, "ωB97M-V in C-PCM": -335.7}, {"member": "Ge(GeH₃)(SiH₃)₂–H", "ωB97M-V": -347.2, "PBE0-D3(BJ)": -340.3, "r²SCAN-D4": -334.6, "LC-ωPBE-D3(BJ)": -348.1, "CCSD(T)": -353.4, "ωB97M-V in C-PCM": -338.3}, {"member": "Ge(GeH₃)₂(SiH₃)–H", "ωB97M-V": -349.3, "PBE0-D3(BJ)": -342.3, "r²SCAN-D4": -336.8, "LC-ωPBE-D3(BJ)": -350.1, "CCSD(T)": -355.7, "ωB97M-V in C-PCM": -339.6}, {"member": "Ge(GeH₃)₃–H", "ωB97M-V": -351.7, "PBE0-D3(BJ)": -344.7, "r²SCAN-D4": -339.4, "LC-ωPBE-D3(BJ)": -352.5, "CCSD(T)": -358.4, "ωB97M-V in C-PCM": -341.2}], "agreement": {"margin": 4.0, "all methods": {"on_each_member's_sign": {"agree": 4, "disagree": 0}, "on_each_pair's_order": {"agree": 1, "disagree": 0, "too_close_to_tell": 5}}, "PBE0-D3(BJ) against ωB97M-V": {"on_each_member's_sign": {"agree": 4, "disagree": 0}, "on_each_pair's_order": {"agree": 3, "disagree": 0, "too_close_to_tell": 3}, "mean_difference": 6.92, "mean_absolute_difference_as_percent_of_the_mean_size": 2.0, "mean_absolute_difference_in_changes_between_members_as_percent_of_their_mean_size": 2.7}, "r²SCAN-D4 against ωB97M-V": {"on_each_member's_sign": {"agree": 4, "disagree": 0}, "on_each_pair's_order": {"agree": 3, "disagree": 0, "too_close_to_tell": 3}, "mean_difference": 12.5, "mean_absolute_difference_as_percent_of_the_mean_size": 3.6, "mean_absolute_difference_in_changes_between_members_as_percent_of_their_mean_size": 6.1}, "LC-ωPBE-D3(BJ) against ωB97M-V": {"on_each_member's_sign": {"agree": 4, "disagree": 0}, "on_each_pair's_order": {"agree": 3, "disagree": 0, "too_close_to_tell": 3}, "mean_difference": -0.85, "mean_absolute_difference_as_percent_of_the_mean_size": 0.2, "mean_absolute_difference_in_changes_between_members_as_percent_of_their_mean_size": 1.5}, "CCSD(T) against ωB97M-V": {"on_each_member's_sign": {"agree": 4, "disagree": 0}, "on_each_pair's_order": {"agree": 3, "disagree": 0, "too_close_to_tell": 3}, "mean_difference": -6.25, "mean_absolute_difference_as_percent_of_the_mean_size": 1.8, "mean_absolute_difference_in_changes_between_members_as_percent_of_their_mean_size": 12.3}, "ωB97M-V in C-PCM against ωB97M-V": {"on_each_member's_sign": {"agree": 4, "disagree": 0}, "on_each_pair's_order": {"agree": 1, "disagree": 0, "too_close_to_tell": 5}, "mean_difference": 9.27, "mean_absolute_difference_as_percent_of_the_mean_size": 2.7, "mean_absolute_difference_in_changes_between_members_as_percent_of_their_mean_size": 31.8}}}]}